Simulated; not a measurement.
{"formula": "CaZnBi", "space_group": "C2/m", "property": "electric field gradients and quadrupole couplings", "method": {"name": "r²SCAN+rVV10", "program": "dft", "known_error": "In our tests on 74 crystals, 83 quadrupole couplings of various elements lay typically 10% from the measured ones, and within 25% four times in five, though small ones can be far off."}, "notes": ["The gradients are for atoms at rest. Vzz is the tensor's principal value of largest size. A coupling is the size of eQVzz/h, for the isotope's tabulated quadrupole moment Q (Stone, IAEA, INDC(NDS)-0833, 2021, and for Bi arXiv:2503.19488). The gradients are calculated with harder PAW data than usual, which can change the gradients at elements other than Bi by about a tenth.", "Spin–orbit coupling is left out, which can move the gradients at and beside Bi. In our tests it moved some heavy elements' by next to nothing, and Bi's in Bi₂Se₃ by over half."], "caution": "Some of these results are doubtful; see the notes after them.", "structure": {"cell": {"a": 10.788, "b": 4.613, "c": 6.736, "beta": 99.04}, "sites": [["Ca", "4i", 0.1196, 0, 0.2488], ["Zn", "4i", 0.3993, 0, 0.0687], ["Bi", "4i", 0.172, 0, 0.737]], "relaxed_in": "r²SCAN+rVV10", "starting_structure": "a calculated one from the Alexandria database"}, "values": {"sites": {"Ca": {"Vzz_1e21_V_per_m2": -0.78, "asymmetry": 0.54, "isotope": "43Ca", "quadrupole_coupling_size_MHz": 0.771, "highest_NQR_line_MHz": 0.16}, "Zn": {"Vzz_1e21_V_per_m2": 5.31, "asymmetry": 0.78, "isotope": "67Zn", "quadrupole_coupling_size_MHz": 15.7, "highest_NQR_line_MHz": 4.3}, "Bi": {"Vzz_1e21_V_per_m2": 12.4, "asymmetry": 0.45, "Vzz_axis": "along b", "isotope": "209Bi", "quadrupole_coupling_size_MHz": 127, "highest_NQR_line_MHz": 20.8}}}, "ground_state": {"method": "r²SCAN+rVV10", "program": "dft", "energy_above_hull_meV_per_atom": 90, "magnetic_order": "none"}, "notes_on_the_results": {"notes": ["By Löwdin's projections, Bi's p orbital along the axis of Vzz holds 1.43 electrons, and the two across it 1.44 each on average. These counts move charge from anions to cations, so they compare only between sites with like neighbours, and to about 0.03 electron. In our tests an imbalance of under 0.2 electron followed the gradient poorly.", "At Ca and Zn, a coarser mesh of k-points may change the gradient by up to a quarter, or by 0.04 × 10²¹ V/m² where it is small.", "The remaining notes are on the crystal's structure and ground state.", "The ground state's bands, in r²SCAN+rVV10, touch or overlap only slightly, and that functional can close a real gap.", "Spin–orbit coupling takes the ground state's density of states at the Fermi level from 0.03 to 0.05 per eV per atom."]}, "run_times": {"this_property": ["r²SCAN+rVV10 single point with electric field gradients, 2 runs (6 atoms, 800 eV cutoff): 44 s (1,296 k-points) and 59 s (2,400 k-points) on 16 vCPUs (AMD EPYC).", "r²SCAN+rVV10 single point (6 atoms, 576 k-points): 15 s on 16 vCPUs (AMD EPYC).", "Together these used 31 vCPU-minutes."]}}